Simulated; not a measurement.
{"formula": "CeHBr2", "space_group": "P6_3/mmc", "property": "band gap", "method": {"name": "HSE06, without phonons or spin–orbit coupling", "program": "dft", "known_error": "We have no test on such magnets, and in our tests on 44 magnetic insulators of 3d metals HSE06 missed the measured gap by 0.7 eV on average."}, "notes": ["Whether the gap is direct is judged in the zone of the magnetic cell, which is 4 times as large as the crystal's primitive cell and folds its bands.", "The remaining notes are on the crystal's structure and ground state.", "r²SCAN leaves the 4f electron of trivalent Ce at the Fermi level, which can make an insulator a metal. A partly filled 4f shell has several states in r²SCAN, and a calculation can end in one that is up to 0.1 eV per atom above the lowest.", "r²SCAN+rVV10 can choose the wrong magnetic order, or give one to a crystal that really has none."], "caution": "The crystal's structure or ground state is in some doubt; see the notes after the results.", "values": {"band_gap_eV": 4.09, "gap_type": "indirect, but nearly direct", "least_direct_gap_eV": 4.11}, "structure": {"cell": {"a": 4.034, "c": 13.953}, "sites": [["Ce", "2b", 0, 0, 0.25], ["H", "2c", "1/3", "2/3", 0.25], ["Br", "4f", "1/3", "2/3", 0.6108]], "relaxed_in": "r²SCAN+rVV10", "starting_structure": "a calculated one, made by putting other elements into a structure from the Materials Project or the Crystallography Open Database and relaxing it with the learned potential PET-OMat"}, "ground_state": {"method": "r²SCAN+rVV10", "program": "dft", "energy_above_hull_meV_per_atom": 0, "band_gap_eV": 0.92, "magnetic_order": "antiferromagnetic", "kind_of_order_is_decided_in_this_method": false}, "notes_on_the_results": {"notes": ["The remaining notes are on the crystal's structure and ground state.", "The magnetic order is undecided, since the states that were compared may fill their orbitals differently.", "In its magnetic order, a distortion strains the crystal by up to 0.4% and shifts atoms by up to 0.01 Å, which is averaged out in the structure that is given."]}, "run_times": {"this_property": ["HSE06 single point with band energies (32 atoms, 12 k-points, bands at 6 k-points, spin-polarised): 16 min on 32 vCPUs (Intel Xeon)."]}}